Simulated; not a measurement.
{"reaction": "[In(NCO)3]2 → 2 In(NCO)3", "what": "Splitting the dimer of tris(isocyanato)indium, in the gas", "ligands": {"NCO": "isocyanato"}, "about": "Each species is calculated as one uncharged molecule in vacuum, in its lowest form found, whatever its form in a real solid, liquid or vapour. Molecules are chosen to fill series, and some have never been made.", "series": ["Splitting the dimer of M(NCO)3, in the gas", "Splitting the dimer of InZ3, in the gas"], "method": {"program": "The DFT code, in Gaussian basis sets, with all electrons and scalar relativity (X2C).", "structures": "Shapes, conformers and spins were searched with the learned potential OrbMol-v2. The lowest few of each spin were then relaxed in PBE0-D3(BJ), which also gave the harmonic vibrations. That used x2c-TZVPPall on C and H, and the energies' basis on other atoms.", "energies": "Single points on those structures, each with a search for lower electronic states, in x2c-TZVPPall (quadruple zeta from K on) with added diffuse functions, and with no counterpoise correction. Open shells are unrestricted, and so is a singlet where that lowers it. Each species has the spin that is lowest in ωB97M-V, which is the main method. ωB97M(2) is a double hybrid.", "CCSD(T)": "On restricted Hartree–Fock orbitals, in x2c-TZVPPall, plus MP2's change on going to x2c-QZVPPall with added diffuse functions. Hf to Hg instead have cc-pwCVTZ-PP and cc-pwCVQZ-PP, with core potentials. The valence is correlated, with any shells just under it, and the rest is frozen. It isn't extrapolated to a complete basis.", "thermal_terms": "An ideal gas at 1 bar, of rigid rotors with PBE0-D3(BJ)'s unscaled harmonic vibrations. The entropy of modes under about 100 cm⁻¹ is damped by Grimme's formula. Only one conformer counts, so entropies and free energies of floppy molecules are rough. All the methods share these terms, and the spin–orbit shift.", "charges_and_bond_orders": "Intrinsic charges and spin populations come from the DFT code's own form of intrinsic atomic orbitals, and bond orders are Wiberg–Mayer indices in similar orbitals.", "spin_orbit_coupling": "Its shift is that of self-consistent two-component PBE0, in a triple-zeta basis with spin–orbit core potentials on heavy atoms. A light degenerate radical has its first-order lowering instead, and a free F, Cl or Br atom has its hydride's shift plus that lowering (an atom's from the DFT code's built-in PBE atom)."}, "check_against_measurements": "This reaction counts as unchecked, as the check had too few cases like it. On 20 measured enthalpies of splitting dimers (halides of Li, Na, K, Al, Ga, In, Sn and Fe, and Al2Me6), ωB97M-V is off by a mean of 5 kJ/mol (3.1%), and passes the marks that were set beforehand.", "check_of_the_search": "Of 139 random reactions that were searched again, with 2.5 times the effort and other random starts, 0 of 263 species and 2 of 32 saddles came out over 4 kJ/mol lower. The largest fall in a barrier was 41 kJ/mol (13%). The reaction enthalpies moved by a mean of 0.1 kJ/mol (0.04%). That leaves out 1 whose repeat hadn't ended.", "products_less_reactants": {"enthalpy_at_298_K_kJ_per_mol": {"ωB97M-V": 173.4, "PBE0-D3(BJ)": 167.1, "r²SCAN-D4": 173.6, "ωB97M(2)": 180.7, "CCSD(T)": 180.2}, "agreement": "The 5 values agree on its sign. They span 14 kJ/mol, or 8% of ωB97M-V's.", "its_parts_kJ_per_mol": {"ωB97M-V electronic energy": 179.1, "spin–orbit shift": -0.2, "PBE0-D3(BJ) zero-point energy": -4.1, "heating to 298 K": -1.5}, "PBE0-D3(BJ)_entropy_at_298_K_J_per_mol_K": 176, "ωB97M-V_Gibbs_energy_at_1_bar_kJ_per_mol": {"298 K": 121, "500 K": 83, "700 K": 46}, "D3(BJ)_dispersion's_part_of_PBE0's_value_kJ_per_mol": 19.6}, "ceilings_on_the_rate": {"method": "A rough ceiling, as no path was searched: the equilibrium constant, times the rate at which the two products would rejoin if every collision of hard spheres 5 Å across did so, and at most kT/h. A barrier to rejoining, a change of spin or the need to line up makes the real rate lower, perhaps by powers of ten. It's the forward rate alone, in the high-pressure limit, so a small molecule at a reactor's pressure can be far slower, and a surface far faster. The rates aren't checked against measurements, and an error of 10 kJ/mol changes one 8-fold at 300 °C. The methods share their entropies, whose error can be tenfold too, and isn't in the spread.", "200 °C": {"log10_of_the_rate_per_s": {"ωB97M-V": -0.5, "PBE0-D3(BJ)": 0.2, "r²SCAN-D4": -0.5, "ωB97M(2)": -1.3, "CCSD(T)": -1.2}, "spread_across_methods_in_powers_of_ten": 1.5, "in_ωB97M-V": {"set_by": "the products' parting", "ΔH_kJ_per_mol": 171, "log10_of_the_prefactor_of_exp(−ΔH/RT)_per_s": 18.4}}, "300 °C": {"log10_of_the_rate_per_s": {"ωB97M-V": 2.9, "PBE0-D3(BJ)": 3.4, "r²SCAN-D4": 2.8, "ωB97M(2)": 2.2, "CCSD(T)": 2.2}, "spread_across_methods_in_powers_of_ten": 1.2, "in_ωB97M-V": {"set_by": "the products' parting", "ΔH_kJ_per_mol": 169, "log10_of_the_prefactor_of_exp(−ΔH/RT)_per_s": 18.3}}, "400 °C": {"log10_of_the_rate_per_s": {"ωB97M-V": 5.2, "PBE0-D3(BJ)": 5.7, "r²SCAN-D4": 5.2, "ωB97M(2)": 4.7, "CCSD(T)": 4.7}, "spread_across_methods_in_powers_of_ten": 1.1, "in_ωB97M-V": {"set_by": "the products' parting", "ΔH_kJ_per_mol": 167, "log10_of_the_prefactor_of_exp(−ΔH/RT)_per_s": 18.2}}}, "species": [{"species": "[In(NCO)3]2", "name": "tris(isocyanato)indium dimer", "formula": "C6In2N6O6", "spin": "singlet", "starts_relaxed": {"by the learned potential": 72, "by DFT, until clearly higher": 7}, "in_PBE0-D3(BJ)": {"bonds_to_the_centre": [{"ligand": "NCO", "count": 4, "distances_Å": {"In–N": 2.006}, "bond_order": 0.74, "relaxed_force_constant_N_per_m": 263, "ligand's_intrinsic_charge_e": -0.47}, {"ligand": "NCO", "count": 2, "binds": "bridging", "distances_Å": {"In–N": [2.185, 2.191]}, "sum_of_those_bonds'_orders": 0.85, "ligand's_intrinsic_charge_e": -0.39}], "angles_degrees": {"N–In–N": [80, 109, 110, 129]}, "distance_between_the_centres_Å": 3.361, "bond_order_between_the_centres": 0.04, "centre's_charge_e": {"intrinsic": 1.32, "Bader": 1.87}, "dipole_moment_D": 0.94, "highest_filled_level_eV": -8.98, "orbital_gap_eV": 6.36, "zero_point_energy_kJ_per_mol": 211.5, "entropy_at_298_K_J_per_mol_K": 720, "strongest_harmonic_infrared_bands_[cm⁻¹,km/mol]": [[402, 203], [2326, 4805], [2331, 1450], [2346, 2729], [2381, 189]], "atoms_Å": "In 0.000 0.000 0.000; O -3.560 -1.391 1.487; C -2.755 -0.865 0.831; N -1.981 -0.296 0.103; O 0.066 4.066 0.720; C 0.229 3.099 0.110; N 0.403 2.080 -0.533; O 1.687 -1.916 3.211; C 1.531 -1.294 2.239; N 1.450 -0.640 1.230; In 1.117 1.828 -2.589; O 5.060 1.590 -1.572; C 4.070 1.851 -2.128; N 3.089 2.162 -2.756; O -0.387 3.798 -5.850; C -0.286 3.170 -4.874; N -0.265 2.511 -3.865; O 0.800 -2.212 -3.394; C 0.736 -1.258 -2.747; N 0.672 -0.252 -2.064"}}, {"species": "In(NCO)3", "name": "tris(isocyanato)indium", "formula": "C3InN3O3", "spin": "singlet", "starts_relaxed": {"by the learned potential": 32, "by DFT, until clearly higher": 2}, "in_PBE0-D3(BJ)": {"bonds_to_the_centre": [{"ligand": "NCO", "count": 3, "distances_Å": {"In–N": 2.0}, "bond_order": 0.76, "relaxed_force_constant_N_per_m": 270, "ligand's_intrinsic_charge_e": -0.46}], "angles_degrees": {"N–In–N": [120]}, "centre's_charge_e": {"intrinsic": 1.37, "Bader": 1.84}, "dipole_moment_D": 0.01, "highest_filled_level_eV": -9.02, "orbital_gap_eV": 6.46, "zero_point_energy_kJ_per_mol": 103.7, "entropy_at_298_K_J_per_mol_K": 448, "strongest_harmonic_infrared_bands_[cm⁻¹,km/mol]": [[147, 53], [473, 160], [680, 76], [1424, 84], [2323, 4770]], "atoms_Å": "In 0.000 0.000 0.000; O -3.122 0.203 -2.604; C -2.175 0.469 -1.984; N -1.191 0.822 -1.380; O 2.550 3.152 0.384; C 2.034 2.118 0.518; N 1.559 1.026 0.717; O 0.578 -3.369 2.214; C 0.143 -2.595 1.463; N -0.370 -1.849 0.664"}}], "notes_on_the_results": {"remarks": ["The dimer is bridged by 2 NCO."]}, "run_times": ["search over shapes, conformers and spins, with the learned potential OrbMol-v2, 2 runs (10 to 20 atoms): 63 to 683 s each on 4 vCPUs (AMD EPYC).", "PBE0-D3(BJ) relaxations and vibrations, in the DFT code (20 atoms): 3,419 s on 16 vCPUs (AMD EPYC).", "single points in four functionals, with PBE0's charges and bond orders, in the DFT code (20 atoms): 215 s on 16 vCPUs (AMD EPYC).", "PBE0-D3(BJ) relaxations and vibrations, in the DFT code (10 atoms): 308 s on 8 vCPUs (AMD EPYC).", "single points in four functionals, with PBE0's charges and bond orders, in the DFT code (10 atoms): 83 s on 8 vCPUs (AMD EPYC).", "PBE0 single points without and with spin–orbit coupling, in the DFT code (20 atoms): 26 s on 16 vCPUs (AMD EPYC).", "CCSD(T) in a triple-zeta basis, and MP2 in a quadruple-zeta one, in the DFT code (20 atoms): 54 s on one H200.", "PBE0 single points without and with spin–orbit coupling, in the DFT code (10 atoms): 18 s on 4 vCPUs (AMD EPYC).", "CCSD(T) in a triple-zeta basis, and MP2 in a quadruple-zeta one, in the DFT code (10 atoms): 172 s on 16 vCPUs (AMD EPYC)."]}